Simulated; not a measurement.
{"formula": "Rb2S2", "space_group": "P-62m", "property": "relaxed structure and formation energy", "method": {"name": "r²SCAN+rVV10", "program": "dft", "known_error": "On compounds with a large volume per atom in our tests, it missed measured formation enthalpies by 0.06 eV per atom and volumes by 1.7% on average. Its competing phases and elements may have used one too. Put on one zero, their energies agreed within 0.13 meV per atom in nine of ten, but about one magnetic run in fifty ended in another state."}, "notes": ["A learned potential took the relaxation's first steps, and DFT finished it. No distortion of lower symmetry was looked for, except any that an order of spins or orbitals brings, so the crystal may be unstable against one.", "The hull is built from a list of measured and predicted phases of these elements, in the same method. Most of those were relaxed by a learned potential and then loosely by DFT, which in a few left the potential's cell as it was.", "A label such as Rb1 counts that element's sites, in the structure's order.", "The formation energy is relative to bcc Rb and orthorhombic S₈.", "The gap in r²SCAN+rVV10 is typically 20 to 30% too narrow, by our tests."], "values": {"formation_energy_eV_per_atom": -1.104, "energy_above_hull_meV_per_atom": 0, "cohesive_energy_eV_per_atom": 3.06, "band_gap_eV": 1.84, "gap_is_direct": false, "least_direct_gap_eV": 2.0, "density_g_per_cm3": 2.88, "volume_Å3_per_atom": 33.85, "magnetic_order": "none", "dimensions_of_bonding": 3, "is_polar": false, "nearest_neighbours_Å": {"S–S": 2.12, "Rb–S": 3.26}, "neighbours": {"Rb1": "6 S (4 at 3.26 and 2 at 3.32 Å)", "Rb2": "6 S (2 at 3.35 and 4 at 3.43 Å)", "S1": "1 S at 2.12 Å and 6 Rb (3 at 3.32 and 3 at 3.35 Å)", "S2": "1 S at 2.14 Å and 6 Rb (3 at 3.26 and 3 at 3.43 Å)"}, "lowest_mixture_of_other_formulas": [{"formula": "Rb2S3", "space_group": "Cmc2_1", "share_of_atoms": 0.625, "formation_energy_eV_per_atom": -0.976, "structure_is_from": "the Materials Project"}, {"formula": "Rb2S", "space_group": "Fm-3m", "share_of_atoms": 0.375, "formation_energy_eV_per_atom": -1.227, "structure_is_from": "the Materials Project"}], "energy_above_that_mixture_meV_per_atom": -33}, "measured": ["Measured on Rb2S2 (phase not stated): density 2.79 g/cm³.", "Measured on RbS (R-3m): volume 39.38 Å³/atom (diffraction)."], "structure": {"cell": {"a": 8.855, "c": 5.981}, "sites": [["Rb", "3f", 0.3054, 0, 0], ["Rb", "3g", 0.6408, 0, 0.5], ["S", "2e", 0, 0, 0.3228], ["S", "4h", "1/3", "2/3", 0.1786]], "relaxed_in": "r²SCAN+rVV10", "before_relaxation": {"source": "a calculated one from the Materials Project", "space_group": "P-62m", "cell": {"a": 8.91, "c": 6.09}, "sites": [["Rb", "3f", 0.304, 0, 0], ["Rb", "3g", 0.64, 0, 0.5], ["S", "2e", 0, 0, 0.3264], ["S", "4h", "1/3", "2/3", 0.1749]]}}, "notes_on_the_results": {"notes": ["Another structure of this formula, one built by analogy with a form of RbTe, in space group Pbam, lies 1 meV per atom below the crystal, which counts as a tie, and its volume is about 15% smaller.", "The relaxed crystal is itself among the listed phases, one from the Materials Project, and the Materials Project or the COD lists a sample in its space group.", "No moments survive from a start with parallel spins.", "The band gap is indirect, from Γ to A. The least direct gap lies at A."]}, "run_times": {"relaxation_and_ground_state": ["r²SCAN+rVV10 single point, 2 runs (12 atoms): 15 s (175 k-points) and 17 s (36 k-points, spin-polarised) on 4 vCPUs (AMD EPYC).", "r²SCAN+rVV10 relaxation (12 atoms, 36 k-points, 5 steps): 16 s on 4 vCPUs (AMD EPYC).", "r²SCAN+rVV10 single point with band energies (12 atoms, 36 k-points, bands at 45 k-points): 10 s on 16 vCPUs (AMD EPYC).", "r²SCAN+rVV10 single point with band energies, 2 runs (12 atoms, 36 k-points): 8 s (bands at 13 k-points) and 8 s (bands at 11 k-points) on 4 vCPUs (AMD EPYC).", "Together these used 6.9 vCPU-minutes."]}}